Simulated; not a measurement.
{"formula": "CuNiCr4Se8", "space_group": "F-43m", "property": "surface energy and work function", "of": {"face": "(1 0 0)", "terminations": ["Cu, with Cr2Se4 at 1.30 Å beneath it as cut", "Cr2Se4, with Ni at 1.29 Å beneath it as cut"]}, "method": {"name": "r²SCAN on a slab", "program": "dft", "known_error": "In our r²SCAN tests on four faces of Fe and Ni, work functions were 0.25 to 1.0 eV too low, and Fe's mean surface energy matched measurement; other magnets' are untested."}, "notes": ["The slab was started in the crystal's magnetic order, and no other was tried at the face.", "The surface stress is rough: in our test on one face of a metal, it went from 0.8 to 1.9 N/m with the mesh and the thickness.", "The moments are sizes, for each element's outermost atoms, however deep those lie. Each is within a sphere whose radius is about 0.4 of its atom's shortest bond, so a change in that bond at the face changes the value by that alone.", "The cut breaks 7.5 Cr–Se (2.54 Å) and 3.7 Cu–Se (2.38 Å) bonds per nm², for the two new faces together.", "The slab's two sides differ, so its energy and stress are their means, and any pair of numbers is in the order of the terminations.", "The slab is bare and stoichiometric. A learned potential (PET-OMat) chose its cut and starting positions, from which r²SCAN relaxed it, with its middle held. A reconstruction may have been missed, and no other thickness was tried.", "The remaining notes are on the crystal's structure and ground state.", "Without a U, r²SCAN can turn an insulating sulfide or selenide with moments into a metal, as r²SCAN did GaV₄S₈ in our tests, though most such metals had no gap in HSE06 either.", "r²SCAN can give a metal moments that are too large, or that the real one lacks, and can choose the wrong order."], "caution": "Some of these results are doubtful; see the notes after them.", "values": {"mean_surface_energy_J_per_m2": 0.6, "work_function_eV": [5.35, 5.54], "mean_tensile_surface_stress_averaged_over_directions_N_per_m": 0.1, "outer_atoms_move_out_from_slab_middle_A": [{"Cu": -2.01}, {"Se": 0.04, "Cr": -0.14}], "moment_within_spheres_of_topmost_atoms_μB": [{"Cr": 2.76, "Ni": 1.27}, {"Cr": 2.77, "Ni": 1.34}], "their_moment_within_spheres_in_the_crystal_μB": [{"Cr": 2.84, "Ni": 1.22}, {"Cr": 2.84, "Ni": 1.22}]}, "structure": {"cell": {"a": 10.362}, "sites": [["Cu", "4a", 0, 0, 0], ["Ni", "4c", 0.25, 0.25, 0.25], ["Cr", "16e", 0.6259, 0.6259, 0.6259], ["Se", "16e", 0.3811, 0.3811, 0.3811], ["Se", "16e", 0.8676, 0.8676, 0.8676]], "relaxed_in": "r²SCAN", "starting_structure": "a calculated one from the Materials Project", "slab": {"atoms": 28, "thickness_A": 10.4, "surface_cell": {"a": 7.33, "b": 7.33, "gamma": 90.0}}}, "ground_state": {"method": "r²SCAN", "program": "dft", "energy_above_hull_meV_per_atom": 2, "magnetic_order": "ferrimagnetic"}, "notes_on_the_results": {"notes": ["Relaxing forms new Cu–Se bonds of 2.60 Å in place of severed ones.", "It moves Cu atoms by up to 2.0 Å, so the values are of a face that has rearranged, and may no longer end as it was cut."]}, "run_times": {"this_property": ["The learned potential PET-OMat, first guess at the structure, which DFT may not use (14 atoms): 9 s on 4 vCPUs (AMD EPYC).", "The learned potential PET-OMat, screening and relaxations of candidate slabs, 3 runs (at most 96 atoms): from 52 s (1 face) to 4.4 min (7 faces) on 16 vCPUs, summing to 7.3 min.", "r²SCAN relaxation in a fixed cell, 5 runs (spin-polarised, cell with vacuum): from 57 s (28 atoms, 25 k-points, 4 steps) to 5.3 min (42 atoms, 20 k-points, 5 steps) on 16 vCPUs (Intel Xeon), summing to 14 min.", "r²SCAN single point, 8 runs (spin-polarised): from 86 s (28 atoms, 64 k-points, cell with vacuum) to 17 min (14 atoms, 704 k-points) on 16 vCPUs (Intel Xeon), summing to 41 min.", "Together these used 17 vCPU-hours.", "These runs were for 5 cuts of its faces together."]}}